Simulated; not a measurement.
{"material": "amorphous SiO₂/largely crystalline HfO₂ with an oxide layer of 50% Ba and 50% Sr", "family": "dipole layers between amorphous silica and largely crystalline hafnia", "design": {"dopant": "Ba", "codopant": "Sr", "share": 50}, "added_cations_1e14_per_cm2": {"Ba": 3.63, "Sr": 3.63}, "method": "Learned potentials made this structure. NEP89 quenched the two films, and PET-MAD relaxed them, and then, with every mass set to 25 u, melted the middle of the stack at 5000 K, held it at 3200 K for 4.5 ps, cooled it to 1400 K in 9 ps and then to 100 K, and relaxed it. r²SCAN at 500 eV (PAW, Γ point, dipole correction) then relaxed it for up to 12 steps, towards 0.12 eV/Å. Atoms tagged 0 stayed where the potentials put them, and those tagged 2 moved as one body. The undoped stacks' and crystalline oxides' values were calculated beforehand in the DFT code, with the same PAW files. A threshold shift is the vacuum step of a blank, which is the same stack with a layer of HfO₂, less this stack's.", "check_against_measurements": "This method missed its check: for six elements, differences between mean shifts were 0.32 V off, where 0.25 was allowed and predicting no change gives 0.44. That supports a large change's direction, and not its size. The other quantities are unchecked. No measured shift was compared for Ba. Measured with Sr alone, in other stacks: the most negative of five caps of unknown dose (Kirsch et al., Applied Physics Letters, 2008), whose shifts were 0.25 to 0.6 V in size (Sivasubramani et al., VLSI Symposium 2007).", "limits": "There is no silicon channel, gate metal or fixed charge, and the layer was put at the interface by hand. The potentials have no explicit long-range electrostatics. PET-MAD's energies favour large dipoles more than r²SCAN's do, so it probably exaggerates differences between layers. The slab's free faces can set its gap. The melt's height is fixed by an assumed volume for each oxide, which the added thickness mostly repeats.", "note": "This is one small glass. Its step scatters from glass to glass by 0.6 to 1.2 V, depending on the layer, so only the mean of many is a prediction. A state's shares are as the DFT code divides it among the atoms, and another division would give other shares.", "zero_of_the_shifts": "The blank only adds HfO₂ to HfO₂, which should shift nothing, yet its vacuum step lies 0.26 ± 0.05 V from that of the stack with no layer, for an unknown cause. So the zero of these shifts is unsure by about that much, and those from the blank were mostly more negative than the measured ones.", "threshold_shift_of_all_cells_V": {"mean": -1.174, "standard_error": 0.09, "cells": 127, "mean_from_the_stack_with_no_layer": -0.912}, "r2SCAN": {"vacuum_step_hafnia_less_silica_eV": 0.138, "slab_gap_eV": 3.747, "highest_filled_state_shares": {"Si": 0.0, "O": 0.95, "Hf": 0.05, "Ba": 0.0, "Sr": 0.0}, "lowest_empty_state_shares": {"Si": 0.15, "O": 0.71, "Hf": 0.01, "Ba": 0.03, "Sr": 0.1}, "threshold_shift_V": -1.832, "largest_force_left_eV_per_angstrom": 0.116, "dopants": {"Ba": {"effective_coordination_number": 5.75, "oxygen_bond_angstrom": 2.712, "share_of_its_oxygens_on_Si": 0.67, "share_of_its_oxygens_on_Hf": 0.5}, "Sr": {"effective_coordination_number": 4.63, "oxygen_bond_angstrom": 2.473, "share_of_its_oxygens_on_Si": 0.67, "share_of_its_oxygens_on_Hf": 0.33}}, "Si_O_Si_bridges": 41, "oxygens_on_one_Si": 14, "O_O_bonds": 0}, "structure_from_the_learned_potentials": {"cell_angstrom": [10.5, 10.5, 29.0], "elements": "Si O O O O O Si O O O O O Si Si O Si O O O Si O O O Si O Si Si Si O O Si Si O Si Si Si O O O Si Si O Si O O Si O O O O O Si O Si O O O O Si O Si O Si O O O O O O O O O O O O O O O Hf Hf O O O O O Hf Hf Hf Hf O O O O O O O Hf O Hf Hf O Hf O Hf Hf O O O O O Hf O O O O O O Hf O O O Hf O O Hf Hf O Hf O O Hf O Hf Hf O Hf O O O O O O Hf Hf O O O O Ba O Ba Sr O Sr O Sr O Ba Ba Sr", "tags": "1101111100111111100001001000011101100010000010000010101010100010111001111112221212212121112122112122222122211121121221121211111222122122111222111111111111111111", "positions_angstrom": [[0.596, 1.389, 11.414], [2.623, 6.118, 10.555], [5.498, 1.942, 7.599], [4.186, 1.908, 14.78], [10.062, 0.346, 12.04], [4.876, 7.327, 11.3], [2.555, 6.924, 9.162], [9.132, 2.974, 13.588], [8.62, 5.064, 6.5], [3.021, 6.167, 7.806], [4.404, 1.583, 12.194], [6.256, 5.796, 13.883], [4.776, 8.516, 10.221], [5.906, 4.813, 12.681], [2.839, 7.043, 13.044], [0.873, 9.281, 15.403], [8.701, 6.85, 11.625], [2.45, 4.68, 5.597], [6.457, 4.384, 7.828], [3.416, 8.642, 6.061], [3.221, 0.674, 7.239], [8.183, 5.751, 9.148], [1.993, 8.897, 6.856], [6.089, 3.212, 6.777], [9.283, 4.27, 11.224], [8.752, 9.887, 7.122], [2.376, 6.126, 6.291], [6.188, 8.374, 7.612], [5.011, 3.895, 5.774], [3.433, 8.263, 9.358], [3.641, 6.369, 11.861], [5.189, 1.863, 13.559], [9.232, 0.253, 5.822], [8.276, 5.538, 10.807], [10.083, 3.896, 12.656], [0.744, 7.982, 7.383], [3.233, 3.182, 7.592], [9.786, 8.64, 7.294], [1.032, 7.509, 8.933], [7.53, 5.58, 7.616], [8.826, 3.444, 6.401], [0.48, 1.343, 7.44], [0.002, 1.269, 5.88], [3.533, 9.895, 5.03], [4.333, 4.955, 12.243], [3.462, 3.5, 5.993], [7.404, 2.807, 5.929], [4.726, 8.61, 6.994], [8.807, 0.345, 8.441], [3.287, 2.171, 5.086], [4.516, 9.922, 10.961], [3.953, 1.818, 8.141], [2.055, 0.608, 11.252], [2.821, 0.724, 5.633], [3.857, 1.636, 9.698], [9.991, 2.781, 5.473], [6.006, 3.251, 13.271], [9.069, 2.975, 7.943], [6.541, 10.476, 15.367], [6.768, 6.92, 7.193], [9.789, 1.638, 8.5], [0.836, 6.633, 6.453], [3.649, 0.784, 11.042], [7.237, 9.408, 6.948], [6.436, 0.816, 13.868], [10.421, 1.811, 9.956], [0.792, 2.827, 12.165], [3.229, 7.18, 5.38], [1.272, 0.677, 5.119], [6.83, 4.908, 11.349], [1.62, 0.065, 14.651], [6.056, 8.566, 9.225], [3.784, 5.442, 20.236], [9.037, 8.954, 20.284], [8.834, 2.105, 20.337], [10.067, 5.444, 23.921], [2.01, 5.45, 23.96], [7.578, 3.702, 22.152], [2.368, 2.018, 18.678], [0.862, 0.194, 23.54], [9.147, 0.55, 18.323], [10.104, 3.693, 21.963], [2.011, 8.943, 23.96], [6.983, 6.137, 16.753], [4.811, 5.456, 23.902], [10.361, 0.11, 19.874], [3.442, 8.948, 22.425], [10.37, 3.772, 19.852], [2.538, 5.434, 18.493], [6.13, 8.999, 19.349], [4.813, 1.955, 23.903], [1.004, 5.462, 20.111], [10.104, 7.196, 21.964], [4.853, 7.2, 21.943], [0.888, 1.985, 20.106], [6.205, 1.696, 19.744], [8.695, 5.451, 22.448], [0.396, 8.061, 14.442], [8.694, 1.951, 22.447], [0.862, 7.196, 23.542], [7.58, 7.203, 22.152], [6.103, 0.204, 23.535], [4.812, 8.953, 23.899], [2.373, 8.855, 18.55], [0.863, 3.695, 23.542], [2.324, 0.196, 22.142], [4.852, 3.699, 21.947], [1.346, 7.119, 18.236], [1.377, 0.178, 18.442], [3.859, 3.607, 18.39], [6.104, 3.702, 23.535], [10.125, 9.783, 16.233], [6.548, 3.646, 18.242], [7.252, 5.453, 23.965], [3.716, 1.902, 20.299], [2.326, 3.699, 22.145], [10.067, 8.952, 23.919], [3.189, 0.429, 15.93], [9.071, 3.641, 18.148], [2.014, 1.945, 23.96], [3.666, 8.988, 20.298], [6.104, 7.203, 23.532], [6.273, 5.675, 19.686], [3.157, 5.477, 16.553], [5.119, 7.313, 19.864], [7.832, 5.384, 18.372], [1.009, 8.848, 20.045], [3.443, 1.948, 22.428], [7.254, 1.955, 23.97], [7.576, 0.205, 22.153], [5.175, 3.713, 19.816], [7.252, 8.954, 23.966], [3.442, 5.45, 22.427], [4.966, 0.111, 19.792], [2.323, 7.198, 22.14], [8.694, 8.954, 22.446], [3.944, 7.361, 18.292], [1.297, 3.77, 18.311], [7.108, 0.977, 16.538], [4.851, 0.201, 21.946], [10.072, 1.945, 23.916], [10.102, 0.192, 21.961], [10.338, 7.142, 19.826], [7.827, 2.007, 18.583], [0.043, 5.214, 13.425], [4.989, 10.02, 15.615], [2.288, 1.99, 16.636], [3.857, 0.202, 18.084], [4.93, 7.441, 15.736], [7.322, 9.075, 15.187], [10.234, 1.818, 15.867], [1.621, 6.067, 14.909], [9.164, 6.901, 18.214], [8.01, 1.671, 12.062], [8.934, 5.371, 20.301], [8.378, 6.933, 14.264], [2.273, 8.946, 16.354], [5.164, 3.968, 16.138], [0.466, 8.221, 11.875], [8.186, 8.983, 17.614]]}, "structure_after_r2SCAN": {"cell_angstrom": [10.5, 10.5, 29.0], "elements": "Si O O O O O Si O O O O O Si Si O Si O O O Si O O O Si O Si Si Si O O Si Si O Si Si Si O O O Si Si O Si O O Si O O O O O Si O Si O O O O Si O Si O Si O O O O O O O O O O O O O O O Hf Hf O O O O O Hf Hf Hf Hf O O O O O O O Hf O Hf Hf O Hf O Hf Hf O O O O O Hf O O O O O O Hf O O O Hf O O Hf Hf O Hf O O Hf O Hf Hf O Hf O O O O O O Hf Hf O O O O Ba O Ba Sr O Sr O Sr O Ba Ba Sr", "tags": "1101111100111111100001001000011101100010000010000010101010100010111001111112221212212121112122112122222122211121121221121211111222122122111222111111111111111111", "positions_angstrom": [[0.549, 1.363, 11.414], [2.573, 6.144, 10.549], [5.498, 1.942, 7.599], [4.226, 2.114, 14.695], [9.995, 0.308, 11.974], [4.839, 7.332, 11.27], [2.544, 6.932, 9.157], [8.991, 2.938, 13.406], [8.62, 5.064, 6.5], [3.021, 6.167, 7.806], [4.263, 1.62, 12.172], [6.224, 5.838, 13.692], [4.749, 8.529, 10.21], [5.92, 4.84, 12.498], [2.865, 6.976, 13.066], [0.867, 9.413, 15.209], [8.718, 6.896, 11.528], [2.45, 4.68, 5.597], [6.457, 4.384, 7.828], [3.416, 8.642, 6.061], [3.221, 0.674, 7.239], [8.24, 5.788, 9.079], [1.993, 8.897, 6.856], [6.089, 3.212, 6.777], [9.314, 4.309, 11.114], [8.752, 9.887, 7.122], [2.376, 6.126, 6.291], [6.188, 8.374, 7.612], [5.011, 3.895, 5.774], [3.42, 8.273, 9.326], [3.623, 6.347, 11.835], [5.171, 1.964, 13.44], [9.232, 0.253, 5.822], [8.311, 5.576, 10.731], [10.005, 3.875, 12.574], [0.744, 7.982, 7.383], [3.233, 3.182, 7.592], [9.786, 8.64, 7.294], [1.025, 7.513, 8.921], [7.53, 5.58, 7.616], [8.826, 3.444, 6.401], [0.48, 1.343, 7.44], [0.002, 1.269, 5.88], [3.533, 9.895, 5.03], [4.341, 4.921, 12.065], [3.462, 3.5, 5.993], [7.404, 2.807, 5.929], [4.726, 8.61, 6.994], [8.807, 0.345, 8.441], [3.287, 2.171, 5.086], [4.474, 9.922, 10.967], [3.953, 1.818, 8.141], [1.994, 0.576, 11.177], [2.821, 0.724, 5.633], [3.866, 1.61, 9.684], [9.991, 2.781, 5.473], [6.044, 3.275, 13.032], [9.069, 2.975, 7.943], [6.461, 10.591, 15.201], [6.768, 6.92, 7.193], [9.789, 1.638, 8.5], [0.836, 6.633, 6.453], [3.586, 0.773, 11.027], [7.237, 9.408, 6.948], [6.38, 0.869, 13.683], [10.402, 1.818, 9.948], [0.743, 2.798, 12.156], [3.229, 7.18, 5.38], [1.272, 0.677, 5.119], [6.84, 4.96, 11.172], [1.585, 0.201, 14.431], [6.041, 8.601, 9.221], [3.774, 5.696, 19.993], [9.001, 9.217, 19.996], [8.801, 2.372, 20.081], [10.031, 5.708, 23.663], [1.974, 5.714, 23.702], [7.542, 3.966, 21.894], [2.322, 2.286, 18.414], [0.826, 0.459, 23.283], [9.14, 0.824, 18.053], [10.068, 3.958, 21.705], [1.975, 9.208, 23.702], [7.007, 6.293, 16.431], [4.775, 5.72, 23.644], [10.339, 0.359, 19.62], [3.406, 9.213, 22.168], [10.343, 4.035, 19.598], [2.531, 5.696, 18.289], [6.083, 9.276, 19.094], [4.777, 2.22, 23.646], [0.985, 5.72, 19.885], [10.068, 7.46, 21.706], [4.817, 7.465, 21.685], [0.855, 2.247, 19.836], [6.172, 1.944, 19.507], [8.659, 5.716, 22.19], [0.427, 8.148, 14.29], [8.658, 2.216, 22.19], [0.826, 7.461, 23.284], [7.544, 7.468, 21.894], [6.067, 0.468, 23.277], [4.776, 9.217, 23.642], [2.337, 9.091, 18.331], [0.827, 3.96, 23.284], [2.288, 0.46, 21.884], [4.816, 3.963, 21.689], [1.308, 7.353, 17.991], [1.343, 0.418, 18.19], [3.833, 3.849, 18.149], [6.068, 3.967, 23.277], [10.094, 9.889, 16.015], [6.525, 3.888, 18.026], [7.216, 5.718, 23.707], [3.675, 2.159, 20.037], [2.29, 3.963, 21.887], [10.031, 9.216, 23.662], [3.13, 0.64, 15.745], [9.046, 3.882, 17.881], [1.978, 2.209, 23.702], [3.633, 9.256, 20.043], [6.068, 7.468, 23.274], [6.241, 5.969, 19.376], [3.182, 5.698, 16.355], [5.094, 7.591, 19.62], [7.815, 5.613, 18.113], [0.978, 9.091, 19.811], [3.407, 2.213, 22.17], [7.218, 2.219, 23.712], [7.54, 0.469, 21.896], [5.137, 3.962, 19.573], [7.216, 9.219, 23.708], [3.406, 5.715, 22.17], [4.918, 0.386, 19.549], [2.287, 7.463, 21.883], [8.658, 9.219, 22.188], [3.902, 7.604, 18.062], [1.269, 4.053, 18.059], [7.024, 1.12, 16.337], [4.815, 0.466, 21.689], [10.036, 2.21, 23.658], [10.066, 0.456, 21.703], [10.305, 7.39, 19.569], [7.802, 2.257, 18.367], [-0.065, 5.159, 13.407], [4.9, 10.166, 15.406], [2.194, 2.22, 16.375], [3.809, 0.48, 17.828], [4.789, 7.613, 15.466], [7.239, 9.192, 15.05], [10.142, 1.901, 15.665], [1.463, 6.088, 14.889], [9.133, 7.138, 17.946], [7.934, 1.598, 11.904], [8.902, 5.622, 20.03], [8.28, 7.019, 14.31], [2.253, 9.14, 16.164], [5.183, 4.193, 15.915], [0.421, 8.22, 11.789], [8.137, 9.237, 17.448]]}, "run_times": ["melt and quench of 2 cells with the learned potential PET-MAD, 64 runs (160 atoms): 2,020 to 5,320 s each on 4 vCPUs (AMD EPYC, Intel Xeon).", "r²SCAN relaxation, 127 runs (160 atoms): 115 to 1,219 s each on 16 vCPUs (AMD EPYC, Intel Xeon).", "HSE06 single point, 4 runs (160 atoms): 393 to 486 s each on 16 vCPUs (AMD EPYC)."]}